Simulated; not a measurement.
{"material": "amorphous SiO₂/largely crystalline HfO₂ with an oxide layer of 50% Ce and 50% Sn", "family": "dipole layers between amorphous silica and largely crystalline hafnia", "design": {"dopant": "Sn", "codopant": "Ce", "share": 50}, "added_cations_1e14_per_cm2": {"Ce": 3.63, "Sn": 3.63}, "method": "Learned potentials made this structure. NEP89 quenched the two films, and PET-MAD relaxed them, and then, with every mass set to 25 u, melted the middle of the stack at 5000 K, held it at 3200 K for 4.5 ps, cooled it to 1400 K in 9 ps and then to 100 K, and relaxed it. r²SCAN at 500 eV (PAW, Γ point, dipole correction) then relaxed it for up to 12 steps, towards 0.12 eV/Å. Atoms tagged 0 stayed where the potentials put them, and those tagged 2 moved as one body. The undoped stacks' and crystalline oxides' values were calculated beforehand in the DFT code, with the same PAW files. A threshold shift is the vacuum step of a blank, which is the same stack with a layer of HfO₂, less this stack's.", "check_against_measurements": "This method missed its check: for six elements, differences between mean shifts were 0.32 V off, where 0.25 was allowed and predicting no change gives 0.44. That supports a large change's direction, and not its size. The other quantities are unchecked. No measured shift was compared for Ce. No measured shift was compared for Sn.", "limits": "There is no silicon channel, gate metal or fixed charge, and the layer was put at the interface by hand. The potentials have no explicit long-range electrostatics. PET-MAD's energies favour large dipoles more than r²SCAN's do, so it probably exaggerates differences between layers. The slab's free faces can set its gap. The melt's height is fixed by an assumed volume for each oxide, which the added thickness mostly repeats.", "note": "This is one small glass. Its step scatters from glass to glass by 0.6 to 1.2 V, depending on the layer, so only the mean of many is a prediction. A state's shares are as the DFT code divides it among the atoms, and another division would give other shares.", "zero_of_the_shifts": "The blank only adds HfO₂ to HfO₂, which should shift nothing, yet its vacuum step lies 0.26 ± 0.05 V from that of the stack with no layer, for an unknown cause. So the zero of these shifts is unsure by about that much, and those from the blank were mostly more negative than the measured ones.", "threshold_shift_of_all_cells_V": {"mean": -0.331, "standard_error": 0.055, "cells": 119, "mean_from_the_stack_with_no_layer": -0.073}, "r2SCAN": {"vacuum_step_hafnia_less_silica_eV": -1.36, "slab_gap_eV": 1.493, "highest_filled_state_shares": {"Si": 0.0, "O": 0.95, "Hf": 0.05, "Sn": 0.0, "Ce": 0.0}, "lowest_empty_state_shares": {"Si": 0.0, "O": 0.04, "Hf": 0.0, "Sn": 0.0, "Ce": 0.96}, "threshold_shift_V": -0.572, "largest_force_left_eV_per_angstrom": 0.097, "dopants": {"Ce": {"effective_coordination_number": 4.61, "oxygen_bond_angstrom": 2.2, "share_of_its_oxygens_on_Si": 0.24, "share_of_its_oxygens_on_Hf": 0.81}, "Sn": {"effective_coordination_number": 4.89, "oxygen_bond_angstrom": 2.018, "share_of_its_oxygens_on_Si": 0.19, "share_of_its_oxygens_on_Hf": 0.81}}, "Si_O_Si_bridges": 43, "oxygens_on_one_Si": 10, "O_O_bonds": 0}, "structure_from_the_learned_potentials": {"cell_angstrom": [10.5, 10.5, 29.0], "elements": "Si O O O O Si Si O O O Si O Si O O Si Si O Si Si O O O O O O O Si O O Si O O O O O O O Si O Si Si O O Si O Si O O O O Si O O O O Si O O O Si O O Si O O Si O O Si Si Si O Hf Hf O O O O O O O O Hf O Hf O O O O O Hf O Hf O Hf O O O O O Hf Hf O O Hf Hf O O O O O Hf Hf O O O O Hf Hf O O O O Hf Hf O O O O Hf Hf O O Hf Hf O Hf Hf O O O Hf O O Sn O O O O O Ce O O Sn O O O Ce Sn O O O O O Ce Sn Ce", "tags": "000001011011011100101010101100101100001101100101011011011110000110100100221222121111112221212121122121112212111222111122122112111222222112212211111111111111111111111111", "positions_angstrom": [[2.89, 8.423, 5.582], [7.888, 6.806, 5.93], [8.286, 2.009, 6.909], [9.665, 8.575, 5.434], [4.387, 8.602, 5.007], [8.496, 2.13, 12.781], [6.776, 9.222, 8.464], [3.954, 2.094, 10.387], [1.337, 4.497, 12.337], [8.072, 8.752, 7.6], [9.725, 0.424, 15.117], [10.297, 4.873, 10.294], [1.938, 3.24, 6.649], [7.204, 0.064, 9.274], [8.804, 8.771, 12.492], [9.062, 5.755, 9.735], [1.843, 8.073, 8.123], [3.144, 2.26, 6.17], [9.675, 8.573, 11.16], [1.388, 6.0, 6.124], [6.242, 2.985, 10.853], [4.971, 0.527, 5.417], [0.711, 8.259, 11.648], [1.742, 9.541, 5.225], [5.965, 5.788, 18.466], [8.966, 5.626, 8.119], [9.177, 7.302, 10.235], [4.894, 2.539, 11.616], [0.643, 9.047, 7.582], [0.4, 2.81, 6.345], [1.276, 2.095, 9.0], [2.182, 4.626, 5.886], [3.709, 8.056, 11.402], [2.565, 5.31, 15.815], [7.006, 9.18, 5.172], [5.868, 2.868, 5.861], [1.496, 6.551, 7.656], [10.315, 5.756, 5.827], [2.179, 8.798, 11.196], [6.1, 8.238, 9.613], [8.16, 8.385, 6.006], [8.368, 0.714, 10.194], [7.949, 1.03, 11.739], [10.125, 0.452, 5.954], [8.85, 5.644, 6.495], [9.192, 9.374, 15.34], [0.329, 9.528, 6.044], [2.105, 8.471, 9.615], [4.987, 1.571, 7.921], [0.972, 2.526, 10.51], [2.806, 6.97, 13.861], [9.874, 1.693, 6.926], [9.653, 1.321, 16.436], [4.484, 10.149, 9.868], [2.157, 7.042, 5.147], [5.779, 9.001, 12.16], [5.066, 8.889, 10.723], [9.687, 3.047, 12.288], [9.502, 10.012, 10.345], [5.635, 9.435, 7.337], [4.702, 1.822, 6.328], [6.578, 3.609, 8.223], [3.113, 8.473, 7.199], [0.331, 3.774, 11.356], [7.292, 3.083, 13.395], [1.97, 3.516, 8.234], [4.017, 1.045, 9.174], [10.328, 1.296, 8.411], [8.047, 4.34, 6.031], [7.248, 3.459, 9.709], [7.188, 3.207, 6.753], [5.518, 9.542, 5.724], [3.537, 2.244, 22.166], [0.036, 0.773, 23.559], [2.668, 7.491, 15.859], [7.033, 2.243, 22.17], [5.282, 4.731, 23.935], [5.288, 7.172, 23.986], [6.573, 5.431, 16.009], [5.289, 9.98, 23.932], [2.041, 3.331, 20.218], [2.953, 1.761, 17.613], [7.655, 0.471, 19.167], [3.8, 2.344, 19.387], [0.679, 0.385, 14.441], [0.157, 3.615, 19.491], [0.034, 4.771, 21.978], [0.031, 7.494, 22.173], [0.042, 10.022, 21.974], [4.51, 7.158, 16.38], [1.789, 9.977, 23.929], [3.396, 9.068, 19.408], [3.534, 4.772, 21.98], [2.289, 3.458, 16.671], [0.035, 2.246, 22.172], [6.402, 7.359, 16.816], [7.708, 3.656, 17.879], [3.535, 7.492, 22.176], [8.783, 4.731, 23.934], [2.952, 7.056, 19.139], [7.039, 7.49, 22.167], [8.269, 1.724, 17.793], [4.807, 0.368, 17.283], [2.4, 10.231, 11.888], [1.789, 1.919, 23.982], [3.538, 0.773, 23.557], [6.167, 1.598, 14.594], [8.781, 7.175, 23.993], [5.066, 1.406, 12.794], [10.1, 1.65, 19.204], [6.91, 1.013, 16.364], [3.541, 10.017, 21.975], [7.035, 6.024, 23.562], [8.783, 3.361, 22.461], [5.236, 8.384, 20.297], [3.291, 9.386, 17.476], [5.14, 5.978, 13.474], [0.622, 3.69, 17.6], [7.034, 0.775, 23.561], [8.784, 8.611, 22.458], [5.081, 3.635, 20.329], [1.782, 4.727, 23.934], [8.789, 9.984, 23.926], [10.172, 9.596, 18.079], [4.698, 7.947, 13.546], [1.784, 8.608, 22.458], [3.388, 9.158, 14.564], [5.465, 2.199, 18.057], [2.416, 2.777, 14.765], [5.283, 1.924, 23.988], [5.284, 3.363, 22.46], [5.288, 8.609, 22.459], [1.779, 7.169, 23.988], [7.036, 10.02, 21.977], [0.03, 6.023, 23.564], [7.023, 9.194, 19.586], [1.612, 9.32, 20.219], [1.786, 3.361, 22.458], [3.532, 6.022, 23.565], [8.773, 3.531, 20.375], [8.783, 1.924, 23.988], [7.036, 4.768, 21.979], [10.316, 10.25, 19.873], [8.873, 8.886, 20.405], [8.425, 2.304, 9.685], [8.251, 7.892, 14.118], [4.503, 0.821, 15.351], [7.893, 7.643, 18.401], [0.852, 7.429, 16.548], [7.752, 4.919, 10.223], [2.431, 0.965, 8.746], [2.71, 0.644, 13.875], [8.604, 1.16, 14.105], [4.34, 0.407, 19.432], [6.682, 4.922, 14.082], [3.805, 4.184, 18.008], [5.524, 3.377, 15.207], [8.398, 7.066, 15.967], [7.936, 5.363, 19.656], [5.787, 4.029, 17.234], [8.129, 6.04, 13.365], [6.371, 8.236, 14.783], [6.003, 9.228, 17.74], [4.245, 3.8, 12.33], [9.836, 5.512, 19.141], [4.093, 5.645, 19.862], [9.632, 8.046, 17.12], [2.959, 4.804, 13.67]]}, "structure_after_r2SCAN": {"cell_angstrom": [10.5, 10.5, 29.0], "elements": "Si O O O O Si Si O O O Si O Si O O Si Si O Si Si O O O O O O O Si O O Si O O O O O O O Si O Si Si O O Si O Si O O O O Si O O O O Si O O O Si O O Si O O Si O O Si Si Si O Hf Hf O O O O O O O O Hf O Hf O O O O O Hf O Hf O Hf O O O O O Hf Hf O O Hf Hf O O O O O Hf Hf O O O O Hf Hf O O O O Hf Hf O O O O Hf Hf O O Hf Hf O Hf Hf O O O Hf O O Sn O O O O O Ce O O Sn O O O Ce Sn O O O O O Ce Sn Ce", "tags": "000001011011011100101010101100101100001101100101011011011110000110100100221222121111112221212121122121112212111222111122122112111222222112212211111111111111111111111111", "positions_angstrom": [[2.89, 8.423, 5.582], [7.888, 6.806, 5.93], [8.286, 2.009, 6.909], [9.665, 8.575, 5.434], [4.387, 8.602, 5.007], [8.487, 2.2, 12.734], [6.776, 9.222, 8.464], [3.926, 2.147, 10.39], [1.4, 4.486, 12.284], [8.072, 8.752, 7.6], [9.729, 0.548, 15.059], [10.31, 4.892, 10.28], [1.938, 3.24, 6.649], [7.22, 0.072, 9.263], [8.809, 8.804, 12.461], [9.066, 5.765, 9.731], [1.843, 8.073, 8.123], [3.144, 2.26, 6.17], [9.688, 8.593, 11.137], [1.388, 6.0, 6.124], [6.257, 2.944, 10.802], [4.971, 0.527, 5.417], [0.72, 8.284, 11.638], [1.742, 9.541, 5.225], [6.023, 6.002, 18.421], [8.966, 5.626, 8.119], [9.186, 7.312, 10.225], [4.906, 2.597, 11.594], [0.643, 9.047, 7.582], [0.4, 2.81, 6.345], [1.272, 2.098, 8.99], [2.182, 4.626, 5.886], [3.728, 8.097, 11.392], [2.621, 5.475, 15.764], [7.006, 9.18, 5.172], [5.868, 2.868, 5.861], [1.496, 6.551, 7.656], [10.315, 5.756, 5.827], [2.19, 8.828, 11.189], [6.095, 8.257, 9.62], [8.16, 8.385, 6.006], [8.391, 0.732, 10.167], [7.989, 1.061, 11.713], [10.125, 0.452, 5.954], [8.85, 5.644, 6.495], [9.244, 9.488, 15.298], [0.329, 9.528, 6.044], [2.116, 8.472, 9.613], [4.987, 1.571, 7.921], [0.956, 2.522, 10.498], [2.801, 7.126, 13.821], [9.874, 1.693, 6.926], [9.666, 1.468, 16.362], [4.487, 10.194, 9.861], [2.157, 7.042, 5.147], [5.775, 9.128, 12.141], [5.068, 8.941, 10.71], [9.714, 3.095, 12.29], [9.522, 10.025, 10.319], [5.635, 9.435, 7.337], [4.702, 1.822, 6.328], [6.578, 3.609, 8.223], [3.113, 8.473, 7.199], [0.346, 3.789, 11.329], [7.285, 3.176, 13.307], [1.97, 3.516, 8.234], [4.009, 1.086, 9.18], [10.328, 1.296, 8.411], [8.047, 4.34, 6.031], [7.268, 3.465, 9.692], [7.188, 3.207, 6.753], [5.518, 9.542, 5.724], [3.585, 2.505, 22.102], [0.084, 1.035, 23.495], [2.682, 7.634, 15.82], [7.08, 2.505, 22.106], [5.329, 4.992, 23.872], [5.335, 7.434, 23.922], [6.532, 5.628, 15.939], [5.336, 10.242, 23.868], [2.087, 3.569, 20.149], [3.026, 1.961, 17.578], [7.703, 0.677, 19.118], [3.857, 2.556, 19.352], [0.662, 0.571, 14.332], [0.211, 3.822, 19.407], [0.081, 5.033, 21.915], [0.079, 7.756, 22.109], [0.09, 10.284, 21.91], [4.531, 7.376, 16.34], [1.837, 10.239, 23.866], [3.446, 9.293, 19.371], [3.582, 5.034, 21.916], [2.346, 3.636, 16.622], [0.082, 2.508, 22.108], [6.425, 7.554, 16.775], [7.774, 3.853, 17.792], [3.582, 7.754, 22.112], [8.83, 4.992, 23.87], [3.001, 7.278, 19.089], [7.087, 7.752, 22.103], [8.318, 1.909, 17.736], [4.854, 0.576, 17.246], [2.409, 10.265, 11.865], [1.836, 2.181, 23.918], [3.585, 1.035, 23.493], [6.21, 1.7, 14.551], [8.828, 7.437, 23.93], [5.054, 1.467, 12.774], [10.134, 1.864, 19.129], [6.918, 1.175, 16.347], [3.588, 10.279, 21.911], [7.083, 6.286, 23.499], [8.831, 3.622, 22.397], [5.282, 8.594, 20.244], [3.332, 9.616, 17.45], [5.144, 6.133, 13.426], [0.667, 3.857, 17.516], [7.081, 1.037, 23.497], [8.832, 8.872, 22.394], [5.132, 3.887, 20.267], [1.83, 4.989, 23.87], [8.836, 10.245, 23.862], [10.186, 9.798, 18.011], [4.714, 8.089, 13.534], [1.832, 8.87, 22.394], [3.387, 9.317, 14.546], [5.521, 2.417, 18.037], [2.483, 2.923, 14.732], [5.33, 2.186, 23.925], [5.332, 3.625, 22.397], [5.335, 8.87, 22.396], [1.826, 7.431, 23.924], [7.083, 10.282, 21.914], [0.078, 6.285, 23.5], [7.068, 9.408, 19.538], [1.652, 9.541, 20.155], [1.833, 3.623, 22.395], [3.58, 6.284, 23.502], [8.828, 3.773, 20.304], [8.83, 2.185, 23.924], [7.084, 5.03, 21.915], [10.354, 10.458, 19.8], [8.925, 9.095, 20.341], [8.456, 2.326, 9.663], [8.283, 7.962, 14.107], [4.535, 0.962, 15.305], [7.931, 7.838, 18.364], [0.889, 7.591, 16.568], [7.76, 4.924, 10.228], [2.429, 0.973, 8.748], [2.735, 0.786, 13.833], [8.559, 1.252, 14.08], [4.399, 0.626, 19.4], [6.644, 5.011, 14.03], [3.857, 4.391, 17.959], [5.599, 3.501, 15.175], [8.448, 7.181, 15.96], [8.006, 5.59, 19.577], [5.843, 4.225, 17.198], [8.111, 6.116, 13.369], [6.412, 8.396, 14.748], [6.038, 9.413, 17.705], [4.355, 3.894, 12.334], [9.908, 5.728, 19.033], [4.135, 5.862, 19.797], [9.662, 8.204, 17.106], [2.991, 4.953, 13.601]]}, "run_times": ["melt and quench of 2 cells with the learned potential PET-MAD, 64 runs (168 atoms): 2,200 to 5,643 s each on 4 vCPUs (AMD EPYC, Intel Xeon).", "r²SCAN relaxation, 127 runs (168 atoms): 482 to 7,716 s each on 16 vCPUs (AMD EPYC, Intel Xeon).", "HSE06 single point, 4 runs (168 atoms): 494 to 1,278 s each on 16 vCPUs (AMD EPYC, Intel Xeon)."]}